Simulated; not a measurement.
{"property": "adsorption energy", "adsorbate": "HBr", "adsorbate_name": "hydrogen bromide", "adsorbate_formula": "HBr", "surface": "bare Ta(110)", "series": ["Adsorption of the hydrides of Ge, As, Se and Br on bare Ta(110), changing the element", "Adsorption of the hydrogen halides on bare Ta(110), changing the halogen", "Adsorption of HBr on the close-packed faces of bare metals, changing the metal"], "definition": "The energy of the slab with one adsorbate, less those of the relaxed clean slab and the free adsorbate, so that a negative one means binding. It has no zero-point, thermal or spin–orbit term.", "method": "Plane-wave PAW DFT, with a dipole correction and Gaussian smearing of 0.2 eV, extrapolated to none. r²SCAN+rVV10 relaxed the slabs at a cutoff of 570 eV with a shifted 3×3 mesh. rev-vdW-DF2, vdW-DF2 and RPBE each relaxed the lowest structure and its references again, with no search of its own (so a looser form may be lower in it) and with the slab scaled to its own lattice, at 510 eV (570 for vdW-DF2). The free adsorbate is in a box, at Γ with 0.01 eV of smearing. The DFT code's cutoffs are the middle of a smooth edge, and its single points have its search for lower electronic states. The slab's runs have no spin.", "slab": "The slab was cut from the bulk crystal, with 4 atomic layers. The lowest 2 are held at the bulk's places. Its cell has 64 Ta, and one adsorbate on one side, which is 0.81 per nm².", "search": "The learned potential PET-MAD with D3 and another learned potential proposed poses from 208 starts and 24 further moves. DFT took a few steps in 15 trials, and went on to relax 8. The search was for the whole molecule, and didn't look for its reactions, whose products may lie much lower. Starts were put in contact, so a barrier may lie between the gas and a structure here.", "known_errors": "Against 16 measured energies of NH₃ and small organic molecules on Cu, Ag, Au and Pt, r²SCAN+rVV10 failed our check. It missed them by 0.22 eV on average (31% of their mean), always binding too strongly, and changes between like cases by 0.22 eV (42%). The other methods' errors in the energies were 11% in rev-vdW-DF2, 34% in vdW-DF2 and 55% in RPBE (4 cases). None of those adsorbates had Br. Against the RPA on its own structures, on Cu, Ru, Mo and TiN, r²SCAN+rVV10 bound molecules more strongly by 0.42 eV on average (44%, in 38 cases), and atoms and radicals by 0.45 eV (12%, in 17). rev-vdW-DF2 did so by 21% and 13%. In 70 random cases, two searches that were at least as thorough as this one differed by over 0.05 eV in five (by up to 1.2 eV, or about 50%), and in a sixth only one of them found a minimum with the molecule whole. So a lower structure is missed in a few per cent or more. In 25 cases, 1.3 to 2 times the area moved the energy by 0.02 eV on average (1%), and 0.19 at most. On ten metallic faces two more held layers moved CO's and O's energies by 0.06 eV on average (2%), and by 0.13 at most.", "adsorption_energy_eV": {"r²SCAN+rVV10": -0.44, "rev-vdW-DF2": -0.35, "vdW-DF2": -0.18, "RPBE": 0.01}, "agreement": "The functionals disagree on the sign, which is negative only in r²SCAN+rVV10, rev-vdW-DF2 and vdW-DF2. They span 0.45 eV, or 102% of r²SCAN+rVV10's value.", "lower_product_from_another_start": {"about": "So in r²SCAN+rVV10 the whole adsorbate is at best metastable. The barrier to this wasn't calculated and may be high, and other products may lie lower.", "binding": "It is split into Br (bonded to the surface's Ta) and H (bonded to the surface's Ta). Within the adsorbate 1 Br–H bond opened.", "energy_from_the_same_zero_eV": {"r²SCAN+rVV10": -4.16, "rev-vdW-DF2": -3.64, "vdW-DF2": -3.17, "RPBE": -3.13}}, "in_r²SCAN+rVV10": {"geometry": {"about": "A bond here is a distance within 0.4 Å of the sum of two covalent radii, or 0.3 Å with H.", "binding": "Its Br is bonded to 1 Ta of the surface.", "bonds_to_the_surface": {"adsorbate Br to surface Ta": {"ang": [2.79], "bond_index_ICOBI": [0.32]}}, "height_of_its_lowest_Br_over_the_outermost_Ta_ang": 2.91, "its_most_changed_bonds_free_and_adsorbed_ang": {"Br–H": [[1.418, 1.447]]}, "largest_move_in_the_slab_but_for_H_ang": {"Ta": 0.15}, "shortest_distance_to_its_periodic_images_ang": 10.71}, "parts_of_the_energy_eV": {"straining_the_slab": 0.08, "straining_the_adsorbate": 0.01, "joining_the_two_in_those_shapes": -0.53}, "rVV10's_term_within_the_whole_eV": -0.18, "bader_charges_e": {"net_on_the_adsorbate's_atoms": -0.04, "at_its_closest_bonds_before_and_after": {"adsorbate Br": [-0.13, -0.18], "surface Ta": [-0.13, 0.06]}}, "dipole_of_the_free_adsorbate_debye": 0.83, "work_function_clean_and_covered_eV": [4.98, 4.44], "d_band_centre_of_the_clean_site_from_the_fermi_level_eV": {"Ta": 1.24}, "vibrations": {"about": "Harmonic and unscaled. The slab is fixed but for atoms bonded to the adsorbate (unless 6.5 or more times as heavy as their partner), so some modes are partly the slab's. The zero-point change is with all of it fixed. The adsorbed list has only modes with over 12% of their kinetic energy on the adsorbate. Modes against the surface are rough, and those under 100 cm⁻¹ aren't listed.", "free_per_cm": [2640], "adsorbed_per_cm": [2332, 411, 179, 106], "change_of_zero_point_energy_on_adsorption_eV": 0.03}, "structure": {"about": "In Å, from the slab's nearest atom, with z along the outward normal.", "cell_ang": [[11.41, 0.0, 0.0], [-3.803, 10.757, 0.0], [0.0, 0.0, 24.0]], "adsorbate": ["Br 0.19 0.30 2.77", "H -0.59 -0.76 3.39"], "nearest_atoms_of_the_slab": ["Ta 0.00 0.00 0.00", "Ta -0.96 2.70 -0.15", "Ta 2.86 -0.01 -0.15", "Ta 1.90 2.68 -0.16", "Ta -2.87 -0.01 -0.16", "Ta -1.90 -2.69 -0.16", "Ta 0.95 -2.71 -0.16", "Ta 0.94 1.33 -2.37", "Ta -3.82 2.69 -0.14", "Ta -0.95 -1.34 -2.37"]}}, "as_the_other_functionals_relaxed_it": {"rev-vdW-DF2": {"lattice_longer_by_percent": 0.2, "bond_from_its_Br_to_Ta_ang": 2.82}, "vdW-DF2": {"lattice_longer_by_percent": 2.7, "binding": "Its Br is near enough to the surface's Ta for a long or partial bond.", "distance_from_its_Br_to_Ta_ang": 3.3}, "RPBE": {"lattice_longer_by_percent": 1.4, "bond_from_its_Br_to_Ta_ang": 3.0}}, "orbital_levels_from_the_vacuum_eV": {"about": "An empty level within 1.2 eV of the vacuum is left out.", "r²SCAN+rVV10": {"free_adsorbate": {"highest_filled": -7.74}}}, "runs_below": "They are those on the slab with its adsorbate, and any that ran out of memory. The references' had like inputs, and are left out with their warnings. The first steps were stopped after six on purpose, which the DFT code can call a failure.", "run_times": ["relaxations with a learned potential, and not DFT (66 atoms): 26 s on one shared H100.", "search for poses with the learned potential PET-MAD-S 1.6.0 and D3 (66 atoms): 333 s on 16 vCPUs (AMD EPYC).", "run in the DFT code that needed more memory, 20 runs: 142 to 841 s each on 8 vCPUs (AMD EPYC).", "r²SCAN+rVV10 first steps from several poses in the DFT code, 5 runs (66 atoms): 665 to 2,017 s each on 16 vCPUs (AMD EPYC).", "r²SCAN+rVV10 relaxation, 7 runs (66 atoms): 444 to 1,425 s each on 16 vCPUs (AMD EPYC, Intel Xeon).", "r²SCAN+rVV10 forces at displaced structures, for vibrations, in the DFT code (66 atoms): 1,993 s on 16 vCPUs (AMD EPYC).", "r²SCAN+rVV10 single point (66 atoms): 544 s on 16 vCPUs (AMD EPYC).", "r²SCAN+rVV10 single point (66 atoms): 633 s on 8 vCPUs (AMD EPYC).", "rev-vdW-DF2 relaxation, 2 runs (66 atoms): 339 to 480 s each on 8 vCPUs (AMD EPYC).", "rev-vdW-DF2 single point, 2 runs (66 atoms): 144 to 169 s each on 8 vCPUs (AMD EPYC).", "vdW-DF2 relaxation, 2 runs (66 atoms): 469 to 776 s each on 16 vCPUs (AMD EPYC, Intel Xeon).", "vdW-DF2 single point, 2 runs (66 atoms): 241 to 352 s each on 8 vCPUs (AMD EPYC).", "RPBE relaxation, 2 runs (66 atoms): 420 to 427 s each on 8 vCPUs (AMD EPYC, Intel Xeon).", "RPBE single point, 2 runs (66 atoms): 135 to 155 s each on 8 vCPUs (AMD EPYC)."]}